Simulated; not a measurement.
{"material": "amorphous SiO₂/largely crystalline HfO₂ with an oxide layer of 75% Rb and 25% Y", "family": "dipole layers between amorphous silica and largely crystalline hafnia", "design": {"dopant": "Rb", "codopant": "Y", "share": 25}, "added_cations_1e14_per_cm2": {"Rb": 5.44, "Y": 1.81}, "method": "Learned potentials made this structure. NEP89 quenched the two films, and PET-MAD relaxed them, and then, with every mass set to 25 u, melted the middle of the stack at 5000 K, held it at 3200 K for 4.5 ps, cooled it to 1400 K in 9 ps and then to 100 K, and relaxed it. r²SCAN at 500 eV (PAW, Γ point, dipole correction) then relaxed it for up to 12 steps, towards 0.12 eV/Å. Atoms tagged 0 stayed where the potentials put them, and those tagged 2 moved as one body. The undoped stacks' and crystalline oxides' values were calculated beforehand in the DFT code, with the same PAW files. A threshold shift is the vacuum step of a blank, which is the same stack with a layer of HfO₂, less this stack's.", "check_against_measurements": "This method missed its check: for six elements, differences between mean shifts were 0.32 V off, where 0.25 was allowed and predicting no change gives 0.44. That supports a large change's direction, and not its size. The other quantities are unchecked. No measured shift was compared for Rb. Measured with Y alone, in other stacks: −0.14 V for 0.1 nm of its oxide, and −0.22 V for 0.7 nm (Zheng et al., IEEE Transactions on Electron Devices, 2022).", "limits": "There is no silicon channel, gate metal or fixed charge, and the layer was put at the interface by hand. The potentials have no explicit long-range electrostatics. PET-MAD's energies favour large dipoles more than r²SCAN's do, so it probably exaggerates differences between layers. The slab's free faces can set its gap. The melt's height is fixed by an assumed volume for each oxide, which the added thickness mostly repeats.", "note": "This is one small glass. Its step scatters from glass to glass by 0.6 to 1.2 V, depending on the layer, so only the mean of many is a prediction. A state's shares are as the DFT code divides it among the atoms, and another division would give other shares.", "zero_of_the_shifts": "The blank only adds HfO₂ to HfO₂, which should shift nothing, yet its vacuum step lies 0.26 ± 0.05 V from that of the stack with no layer, for an unknown cause. So the zero of these shifts is unsure by about that much, and those from the blank were mostly more negative than the measured ones.", "threshold_shift_of_all_cells_V": {"mean": -1.668, "standard_error": 0.107, "cells": 122, "mean_from_the_stack_with_no_layer": -1.406}, "r2SCAN": {"vacuum_step_hafnia_less_silica_eV": -0.365, "slab_gap_eV": 4.08, "highest_filled_state_shares": {"O": 0.95, "Si": 0.01, "Hf": 0.02, "Rb": 0.01, "Y": 0.01}, "lowest_empty_state_shares": {"O": 0.66, "Si": 0.28, "Hf": 0.01, "Rb": 0.05, "Y": 0.01}, "threshold_shift_V": -1.426, "largest_force_left_eV_per_angstrom": 0.337, "dopants": {"Rb": {"effective_coordination_number": 6.26, "oxygen_bond_angstrom": 2.975, "share_of_its_oxygens_on_Si": 0.67, "share_of_its_oxygens_on_Hf": 0.37}, "Y": {"effective_coordination_number": 4.79, "oxygen_bond_angstrom": 2.227, "share_of_its_oxygens_on_Si": 0.78, "share_of_its_oxygens_on_Hf": 0.22}}, "Si_O_Si_bridges": 43, "oxygens_on_one_Si": 10, "O_O_bonds": 0}, "structure_from_the_learned_potentials": {"cell_angstrom": [10.5, 10.5, 29.0], "elements": "O O Si O Si O Si O O O O Si O Si O O Si O O O O O O Si O O O O Si O O O Si Si Si O O Si O O Si O Si O O Si Si O O Si O Si Si O Si Si O O O O O O O O O O O Si O O Si Si Hf O O Hf O Hf Hf O O O O O O Hf O Hf O O O O O Hf Hf O Hf Hf O O Hf Hf O O Hf Hf Hf O O Hf O Hf O O O O O O Hf Hf O O O Hf O Hf O O O O O O O O O O O O Hf O O O Hf Hf Rb O Rb O Y Rb Rb O Y O O Rb O Rb", "tags": "11100011000100101010111111001111011110100100110001010000101110011011010122222211221222221121222212211121121121211122221212121121112111112112112111111111111111", "positions_angstrom": [[7.116, 3.194, 10.369], [3.195, 6.024, 9.754], [0.511, 6.395, 10.758], [10.055, 2.446, 8.817], [4.059, 4.326, 5.867], [10.076, 6.903, 7.659], [3.337, 6.616, 11.295], [7.508, 1.266, 12.173], [9.13, 8.247, 5.78], [6.52, 6.773, 7.622], [8.006, 0.011, 5.712], [4.84, 9.092, 10.439], [5.602, 4.932, 5.801], [1.937, 6.441, 5.559], [0.998, 7.51, 9.618], [5.473, 0.71, 6.45], [6.928, 6.168, 16.397], [7.048, 4.171, 7.854], [7.943, 5.039, 15.785], [9.766, 10.467, 7.565], [8.735, 0.395, 10.004], [5.437, 7.903, 9.536], [4.08, 10.115, 9.449], [4.017, 1.208, 9.14], [5.436, 1.929, 8.824], [9.756, 7.011, 11.544], [3.003, 5.303, 5.021], [2.064, 6.485, 7.184], [7.699, 10.48, 11.212], [7.309, 3.765, 12.996], [2.034, 3.699, 9.174], [5.654, 6.226, 15.373], [3.913, 1.186, 6.294], [8.297, 7.703, 11.395], [6.175, 3.386, 9.058], [7.228, 6.983, 12.311], [1.765, 6.476, 11.794], [9.46, 9.825, 6.075], [4.867, 4.247, 9.49], [7.665, 1.368, 7.907], [1.809, 9.397, 5.816], [7.997, 7.803, 9.759], [6.841, 5.403, 6.798], [6.835, 9.361, 7.826], [8.485, 9.258, 11.932], [0.546, 3.424, 9.796], [6.793, 7.977, 8.681], [0.389, 10.054, 5.291], [3.007, 0.001, 5.584], [3.71, 1.844, 12.077], [3.948, 2.685, 5.575], [3.377, 4.622, 8.951], [1.074, 7.456, 8.02], [0.328, 6.162, 5.254], [9.141, 1.09, 8.581], [9.542, 6.713, 6.132], [2.622, 2.88, 12.749], [3.537, 4.511, 7.348], [3.314, 1.814, 10.446], [5.174, 2.605, 12.13], [0.066, 4.976, 10.086], [3.166, 1.264, 7.739], [1.465, 8.93, 7.379], [0.553, 2.599, 11.17], [6.17, 9.913, 10.968], [2.218, 7.992, 5.054], [0.494, 1.494, 13.601], [6.78, 2.726, 11.92], [8.254, 5.712, 6.019], [3.707, 0.394, 12.677], [6.946, 0.243, 6.956], [0.943, 2.779, 12.796], [9.828, 8.802, 23.542], [2.824, 2.305, 21.973], [8.073, 4.709, 23.968], [8.076, 0.895, 22.453], [9.822, 2.307, 21.97], [4.575, 0.895, 22.456], [4.531, 4.798, 18.673], [8.056, 1.057, 20.348], [2.824, 7.553, 21.956], [1.076, 9.947, 23.974], [7.794, 8.612, 19.213], [8.079, 9.951, 23.974], [9.826, 5.026, 22.154], [6.326, 8.804, 23.546], [6.324, 10.28, 22.164], [1.077, 6.141, 22.436], [0.864, 4.878, 16.377], [7.76, 7.544, 16.426], [4.572, 9.951, 23.979], [0.753, 9.665, 16.709], [9.831, 7.553, 21.954], [2.826, 3.558, 23.554], [6.325, 3.562, 23.549], [8.073, 2.265, 23.925], [2.906, 2.375, 19.863], [9.824, 3.56, 23.552], [9.827, 10.28, 22.158], [8.499, 10.059, 16.631], [4.373, 10.292, 18.317], [9.646, 8.372, 16.516], [4.577, 2.263, 23.93], [4.637, 6.252, 20.292], [6.416, 7.28, 19.709], [1.076, 0.894, 22.452], [9.569, 2.639, 19.892], [1.108, 6.71, 20.206], [1.076, 7.505, 23.912], [9.698, 7.595, 19.826], [1.076, 4.703, 23.97], [1.147, 5.351, 18.224], [2.989, 6.407, 18.232], [4.456, 1.073, 20.268], [6.326, 5.027, 22.148], [8.078, 7.511, 23.907], [6.321, 2.306, 21.969], [2.827, 5.024, 22.156], [3.027, 7.63, 19.826], [8.076, 6.144, 22.434], [10.081, 9.477, 19.291], [4.577, 4.708, 23.97], [8.143, 6.362, 20.343], [2.825, 8.802, 23.544], [1.112, 1.369, 20.282], [8.2, 10.479, 18.535], [1.071, 2.26, 23.927], [6.299, 0.679, 18.393], [2.787, 1.215, 18.157], [10.29, 7.532, 14.908], [6.328, 7.556, 21.955], [9.776, 1.417, 18.272], [0.239, 4.124, 19.435], [2.448, 9.335, 19.086], [4.89, 8.618, 19.406], [7.846, 3.52, 19.65], [4.579, 7.51, 23.907], [4.319, 9.709, 16.557], [6.227, 2.376, 19.705], [2.826, 10.278, 22.16], [10.2, 6.955, 17.969], [4.594, 3.633, 20.293], [4.576, 6.142, 22.435], [1.004, 0.13, 18.388], [6.248, 9.492, 14.671], [3.724, 8.251, 11.303], [3.145, 7.34, 15.685], [5.524, 3.275, 17.988], [9.952, 5.406, 14.854], [1.608, 9.68, 14.004], [1.199, 10.221, 10.67], [4.291, 5.868, 12.305], [6.101, 5.518, 13.35], [0.313, 4.144, 13.378], [6.202, 6.084, 17.988], [2.707, 2.598, 15.693], [2.711, 3.905, 18.494], [8.732, 2.032, 15.136]]}, "structure_after_r2SCAN": {"cell_angstrom": [10.5, 10.5, 29.0], "elements": "O O Si O Si O Si O O O O Si O Si O O Si O O O O O O Si O O O O Si O O O Si Si Si O O Si O O Si O Si O O Si Si O O Si O Si Si O Si Si O O O O O O O O O O O Si O O Si Si Hf O O Hf O Hf Hf O O O O O O Hf O Hf O O O O O Hf Hf O Hf Hf O O Hf Hf O O Hf Hf Hf O O Hf O Hf O O O O O O Hf Hf O O O Hf O Hf O O O O O O O O O O O O Hf O O O Hf Hf Rb O Rb O Y Rb Rb O Y O O Rb O Rb", "tags": "11100011000100101010111111001111011110100100110001010000101110011011010122222211221222221121222212211121121121211122221212121121112111112112112111111111111111", "positions_angstrom": [[7.182, 3.143, 10.287], [3.165, 6.058, 9.679], [0.481, 6.38, 10.73], [10.055, 2.446, 8.817], [4.059, 4.326, 5.867], [10.076, 6.903, 7.659], [3.301, 6.665, 11.208], [7.548, 1.237, 12.131], [9.13, 8.247, 5.78], [6.52, 6.773, 7.622], [8.006, 0.011, 5.712], [4.826, 9.104, 10.378], [5.602, 4.932, 5.801], [1.937, 6.441, 5.559], [0.959, 7.523, 9.613], [5.473, 0.71, 6.45], [6.268, 5.924, 16.056], [7.048, 4.171, 7.854], [7.178, 4.788, 15.285], [9.766, 10.467, 7.565], [8.742, 0.349, 9.993], [5.406, 7.909, 9.493], [4.062, 10.142, 9.418], [4.045, 1.234, 9.126], [5.436, 1.968, 8.741], [9.69, 6.917, 11.5], [3.003, 5.303, 5.021], [2.064, 6.485, 7.184], [7.693, 10.424, 11.188], [7.712, 3.808, 12.822], [2.088, 3.665, 9.153], [5.004, 6.036, 15.032], [3.913, 1.186, 6.294], [8.227, 7.602, 11.413], [6.183, 3.397, 9.036], [7.155, 6.814, 12.265], [1.742, 6.545, 11.752], [9.46, 9.825, 6.075], [4.897, 4.281, 9.498], [7.665, 1.368, 7.907], [1.809, 9.397, 5.816], [7.963, 7.78, 9.771], [6.841, 5.403, 6.798], [6.835, 9.361, 7.826], [8.407, 9.176, 11.934], [0.593, 3.402, 9.76], [6.793, 7.977, 8.681], [0.389, 10.054, 5.291], [3.007, 0.001, 5.584], [3.923, 2.03, 12.109], [3.948, 2.685, 5.575], [3.399, 4.63, 8.945], [1.074, 7.456, 8.02], [0.328, 6.162, 5.254], [9.141, 1.09, 8.581], [9.542, 6.713, 6.132], [2.791, 3.072, 12.662], [3.537, 4.511, 7.348], [3.533, 1.875, 10.499], [5.393, 2.884, 12.221], [0.109, 4.948, 10.042], [3.166, 1.264, 7.739], [1.465, 8.93, 7.379], [0.702, 2.53, 11.094], [6.149, 9.933, 10.913], [2.218, 7.992, 5.054], [0.797, 1.505, 13.494], [7.011, 2.76, 11.868], [8.254, 5.712, 6.019], [3.991, 0.65, 12.844], [6.946, 0.243, 6.956], [1.126, 2.829, 12.694], [9.206, 8.482, 23.073], [2.203, 1.985, 21.504], [7.452, 4.389, 23.499], [7.455, 0.575, 21.984], [9.201, 1.987, 21.501], [3.954, 0.575, 21.987], [3.894, 4.495, 18.224], [7.433, 0.732, 19.878], [2.203, 7.233, 21.487], [0.455, 9.627, 23.505], [7.167, 8.298, 18.796], [7.458, 9.631, 23.505], [9.205, 4.706, 21.685], [5.705, 8.484, 23.077], [5.703, 9.96, 21.695], [0.456, 5.821, 21.967], [0.025, 4.397, 15.971], [7.185, 7.24, 16.104], [3.951, 9.63, 23.51], [0.12, 9.417, 16.237], [9.21, 7.233, 21.485], [2.205, 3.238, 23.085], [5.704, 3.242, 23.08], [7.452, 1.945, 23.456], [2.277, 2.062, 19.401], [9.203, 3.239, 23.083], [9.206, 9.96, 21.689], [7.912, 9.716, 16.179], [3.753, 9.948, 17.925], [9.096, 8.023, 16.059], [3.956, 1.943, 23.461], [3.992, 5.922, 19.828], [5.795, 6.976, 19.301], [0.455, 0.574, 21.983], [8.95, 2.3, 19.431], [0.485, 6.356, 19.75], [0.454, 7.185, 23.443], [9.08, 7.263, 19.372], [0.455, 4.383, 23.501], [0.504, 4.973, 17.738], [2.34, 6.074, 17.705], [3.834, 0.761, 19.805], [5.705, 4.706, 21.679], [7.457, 7.191, 23.438], [5.7, 1.986, 21.5], [2.206, 4.703, 21.687], [2.38, 7.264, 19.329], [7.455, 5.824, 21.965], [9.462, 9.142, 18.838], [3.956, 4.388, 23.501], [7.528, 6.038, 19.882], [2.204, 8.482, 23.075], [0.49, 1.037, 19.822], [7.577, 10.139, 18.07], [0.45, 1.94, 23.458], [5.676, 0.353, 17.946], [2.17, 0.881, 17.724], [9.696, 7.096, 14.49], [5.706, 7.236, 21.486], [9.163, 1.08, 17.816], [-0.352, 3.768, 19.004], [1.823, 8.996, 18.646], [4.254, 8.269, 18.961], [7.237, 3.195, 19.174], [3.958, 7.19, 23.438], [3.726, 9.473, 16.133], [5.62, 2.062, 19.23], [2.204, 9.958, 21.691], [9.633, 6.642, 17.52], [3.979, 3.311, 19.821], [3.955, 5.822, 21.966], [0.394, -0.202, 17.968], [5.741, 9.156, 14.375], [3.701, 8.301, 11.261], [2.228, 6.15, 14.602], [4.9, 2.977, 17.511], [9.288, 5.0, 14.28], [1.897, 9.612, 14.156], [1.134, 10.215, 10.92], [4.219, 5.871, 12.19], [5.948, 5.241, 13.238], [0.438, 4.208, 13.106], [5.604, 5.755, 17.608], [3.086, 2.06, 15.434], [2.1, 3.571, 18.008], [8.996, 1.53, 15.022]]}, "run_times": ["melt and quench of 2 cells with the learned potential PET-MAD, 64 runs (158 atoms): 3,027 to 5,849 s each on 4 vCPUs (AMD EPYC).", "r²SCAN relaxation, 123 runs (158 atoms): 144 to 1,060 s each on 16 vCPUs (AMD EPYC, Intel Xeon).", "HSE06 single point, 4 runs (158 atoms): 428 to 952 s each on 16 vCPUs (AMD EPYC, Intel Xeon)."]}